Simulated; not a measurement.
{"material": "amorphous Ga₀.₈Hf₀.₂O₁.₆ on monolayer WSe₂", "family": "amorphous insulators on monolayer channels", "design": {"channel": "WSe2", "host": "Ga", "guest": "Hf", "share": 0.2, "nitrogen": 0}, "what": "one cell of amorphous Ga₀.₈Hf₀.₂O₁.₆", "formula": "Ga36Hf9O72", "method": "Quenched from the melt with the learned potential PET-MAD, which also gave the vibrations, and relaxed with its cell in r²SCAN (our DFT code). The gap with vibrations is from one snapshot, so its difference from the gap at rest is noisy. A gap is at Γ. It passes over one filled level for every 20 anions, and up to as many empty ones that are spread over fewer than ten atoms. The optical permittivity is from r²SCAN in VASP.", "check_against_measurements": {"summary": "This method failed its check, against 20 barriers for holes by photoemission on MoS₂ and WS₂ of one or more layers. A change of insulator was 1.31 eV off (root mean square), where 0.5 was allowed and predicting no change gives 1.28. The values were 1.0 eV off, and the worst, one each of TiO₂ and ZnO, 2.5 eV. Three changes of channel on silica were 0.95 eV off, against 0.57. Six conduction edges by internal photoemission were from 0.4 eV too low to 1.4 eV too high. These figures are from before hydrogen was tethered to the anions in the melt. The channel's gap, which the barrier for electrons subtracts, is unchecked, as are the density, the permittivity and the bonds.", "properties": {}}, "caveats": ["By our own rule, a cell is partly crystallised if its cations' strongest Bragg peak is over half a perfect crystal's. Glassy ones have 0.15 to 0.4 of it, and some lie between.", "The hybrid's gaps of these glasses can miss those of real films by about 2 eV either way. Silica's is 9.9 eV against a measured 8.9 (Afanas'ev and Stesmans, 2000)."], "quench_ps": 14.7, "partly_crystallised": false, "density_g_cm3": 5.917, "optical_permittivity_zz": 3.505, "gap_ev": {"r2scan": 3.081, "hse06": 4.217, "dielectric_dependent_pbe0": 5.309, "dielectric_dependent_pbe0_with_vibrations": 4.988}, "cations": {"Ga": {"anions_around": 4.472, "median_bond_angstrom": 1.892}, "Hf": {"anions_around": 6.222, "median_bond_angstrom": 2.113}}, "largest_force_left_ev_angstrom": 0.023, "structure_from_learned_potential": {"lattice_angstrom": [[11.412, 0.0, 0.0], [0.0, 11.412, 0.0], [0.0, 0.0, 11.412]], "sites_fractional": [["O", 0.4667, 0.234, 0.1672], ["O", 0.1704, 0.2674, 0.5741], ["O", 0.0106, 0.5481, 0.6324], ["O", 0.0734, 0.8213, 0.5684], ["Ga", 0.9287, 0.2202, 0.8691], ["O", 0.9551, 0.9704, 0.7464], ["O", 0.4218, 0.0389, 0.9067], ["Ga", 0.8265, 0.0396, 0.6896], ["Ga", 0.3743, 0.3859, 0.7495], ["Ga", 0.1216, 0.0923, 0.9824], ["O", 0.2224, 0.5767, 0.5401], ["Ga", 0.1905, 0.1735, 0.7093], ["Ga", 0.7891, 0.3163, 0.261], ["O", 0.1812, 0.1414, 0.3808], ["Ga", 0.3915, 0.647, 0.2578], ["O", 0.3382, 0.3083, 0.3378], ["Ga", 0.0712, 0.2613, 0.3592], ["Ga", 0.385, 0.2053, 0.9207], ["Ga", 0.8507, 0.5764, 0.6109], ["Ga", 0.4311, 0.8833, 0.4361], ["O", 0.0687, 0.4088, 0.4289], ["O", 0.6062, 0.7152, 0.7143], ["O", 0.9353, 0.382, 0.8517], ["O", 0.9588, 0.1396, 0.01], ["Ga", 0.1386, 0.4359, 0.5814], ["Ga", 0.7496, 0.8402, 0.9979], ["O", 0.6812, 0.7212, 0.0955], ["O", 0.3532, 0.0208, 0.2305], ["O", 0.0917, 0.5413, 0.1743], ["O", 0.3444, 0.851, 0.0607], ["O", 0.7388, 0.0319, 0.9699], ["Ga", 0.1012, 0.9082, 0.7259], ["O", 0.4452, 0.5376, 0.3621], ["Hf", 0.4765, 0.3891, 0.2606], ["Hf", 0.8634, 0.5566, 0.8843], ["O", 0.1542, 0.427, 0.9969], ["Ga", 0.6413, 0.57, 0.0508], ["Ga", 0.1308, 0.6052, 0.0194], ["O", 0.0905, 0.1978, 0.8355], ["O", 0.5449, 0.5714, 0.9175], ["O", 0.5862, 0.8612, 0.9384], ["O", 0.4242, 0.7414, 0.5311], ["O", 0.5695, 0.9736, 0.4024], ["O", 0.5798, 0.5255, 0.5665], ["O", 0.1312, 0.9919, 0.1251], ["Ga", 0.6541, 0.2665, 0.7268], ["Hf", 0.2559, 0.8809, 0.2207], ["O", 0.4744, 0.6327, 0.1208], ["O", 0.2463, 0.7028, 0.2814], ["O", 0.4775, 0.9464, 0.5986], ["O", 0.2617, 0.1727, 0.0313], ["O", 0.9082, 0.236, 0.3628], ["Hf", 0.2988, 0.1756, 0.2119], ["Ga", 0.0152, 0.8779, 0.1322], ["Hf", 0.5204, 0.8133, 0.0997], ["O", 0.6593, 0.2669, 0.5634], ["Hf", 0.4078, 0.564, 0.5362], ["O", 0.1345, 0.2727, 0.2094], ["O", 0.0344, 0.5871, 0.8922], ["O", 0.8142, 0.4788, 0.4908], ["O", 0.8719, 0.4466, 0.2453], ["Ga", 0.3013, 0.6713, 0.8083], ["Ga", 0.4072, 0.5121, 0.0033], ["O", 0.0513, 0.8372, 0.2907], ["Ga", 0.6871, 0.936, 0.299], ["O", 0.5812, 0.1223, 0.72], ["O", 0.8045, 0.1882, 0.7682], ["O", 0.1659, 0.7434, 0.7526], ["O", 0.8704, 0.9086, 0.0884], ["O", 0.7085, 0.9383, 0.7419], ["O", 0.7713, 0.0608, 0.5363], ["O", 0.6207, 0.9372, 0.1575], ["O", 0.6419, 0.3572, 0.3384], ["O", 0.8436, 0.738, 0.6017], ["Ga", 0.7523, 0.7844, 0.732], ["Ga", 0.6638, 0.4098, 0.4939], ["Ga", 0.9355, 0.4912, 0.3795], ["Ga", 0.8681, 0.0866, 0.4095], ["O", 0.4014, 0.5709, 0.7248], ["O", 0.1977, 0.4349, 0.7388], ["Ga", 0.6006, 0.2679, 0.071], ["Ga", 0.3178, 0.2618, 0.4933], ["O", 0.3385, 0.4577, 0.1547], ["Ga", 0.1809, 0.4105, 0.1501], ["O", 0.1705, 0.9663, 0.8773], ["Ga", 0.0902, 0.6745, 0.2619], ["O", 0.5563, 0.3873, 0.759], ["O", 0.7473, 0.232, 0.1281], ["O", 0.3703, 0.3914, 0.578], ["Ga", 0.3208, 0.9169, 0.9135], ["Hf", 0.9386, 0.8153, 0.4437], ["O", 0.8119, 0.7384, 0.8782], ["Ga", 0.824, 0.0782, 0.0984], ["O", 0.2846, 0.6177, 0.9571], ["O", 0.9865, 0.6456, 0.3892], ["Hf", 0.5981, 0.0281, 0.8717], ["O", 0.5756, 0.4256, 0.1111], ["O", 0.2692, 0.9111, 0.408], ["O", 0.3829, 0.8116, 0.8028], ["O", 0.5606, 0.2032, 0.9346], ["Ga", 0.1581, 0.0075, 0.4751], ["O", 0.9923, 0.9933, 0.4526], ["O", 0.7895, 0.8395, 0.3717], ["O", 0.102, 0.7483, 0.0947], ["Ga", 0.092, 0.4225, 0.8549], ["O", 0.1805, 0.0274, 0.6364], ["Ga", 0.4821, 0.8081, 0.6732], ["Ga", 0.1168, 0.6748, 0.6144], ["O", 0.7829, 0.5055, 0.017], ["O", 0.4269, 0.1523, 0.4959], ["O", 0.7987, 0.0551, 0.2667], ["Hf", 0.5737, 0.0887, 0.5443], ["O", 0.4413, 0.8054, 0.2776], ["O", 0.7614, 0.5359, 0.7403], ["O", 0.3806, 0.376, 0.9171], ["O", 0.335, 0.2202, 0.7626], ["Ga", 0.5844, 0.551, 0.7536]]}, "structure_after_r2scan": {"lattice_angstrom": [[11.045, 0.164, 0.315], [0.164, 11.662, -0.075], [0.315, -0.075, 11.489]], "sites_fractional": [["O", 0.482, 0.232, 0.1604], ["O", 0.1663, 0.2705, 0.5809], ["O", 0.9909, 0.5522, 0.6484], ["O", 0.0463, 0.8269, 0.6004], ["Ga", 0.9386, 0.1903, 0.8441], ["O", 0.97, 0.0369, 0.7486], ["O", 0.4297, 0.0419, 0.9109], ["Ga", 0.8223, 0.0498, 0.6809], ["Ga", 0.3694, 0.3919, 0.7438], ["Ga", 0.1279, 0.0912, 0.9889], ["O", 0.2081, 0.5868, 0.5586], ["Ga", 0.2133, 0.1703, 0.6997], ["Ga", 0.7971, 0.324, 0.2672], ["O", 0.1836, 0.1483, 0.383], ["Ga", 0.3897, 0.6536, 0.2638], ["O", 0.3543, 0.3046, 0.3373], ["Ga", 0.071, 0.2685, 0.3686], ["Ga", 0.3858, 0.2162, 0.9163], ["Ga", 0.8303, 0.5783, 0.5992], ["Ga", 0.4352, 0.8835, 0.4368], ["O", 0.0721, 0.4135, 0.4387], ["O", 0.6018, 0.7167, 0.7156], ["O", 0.9483, 0.3554, 0.8267], ["O", 0.9608, 0.1318, 0.9975], ["Ga", 0.131, 0.4425, 0.5928], ["Ga", 0.7696, 0.8045, 0.9894], ["O", 0.6899, 0.6997, 0.0848], ["O", 0.3542, 0.0256, 0.2283], ["O", 0.1046, 0.5428, 0.1825], ["O", 0.3516, 0.8535, 0.0648], ["O", 0.6963, 0.0914, 0.0086], ["Ga", 0.1032, 0.923, 0.7324], ["O", 0.429, 0.5367, 0.3595], ["Hf", 0.4845, 0.3942, 0.2486], ["Hf", 0.8832, 0.5249, 0.8504], ["O", 0.1129, 0.4194, 0.0069], ["Ga", 0.65, 0.5513, 0.0372], ["Ga", 0.1044, 0.591, 0.0178], ["O", 0.1176, 0.2016, 0.8394], ["O", 0.5413, 0.5645, 0.917], ["O", 0.6125, 0.8671, 0.9469], ["O", 0.4187, 0.7436, 0.5302], ["O", 0.5645, 0.9882, 0.3965], ["O", 0.576, 0.531, 0.5621], ["O", 0.1274, 0.9836, 0.1202], ["Ga", 0.6306, 0.2591, 0.7407], ["Hf", 0.2527, 0.8922, 0.2255], ["O", 0.4745, 0.6256, 0.1249], ["O", 0.2405, 0.7174, 0.2634], ["O", 0.4847, 0.939, 0.595], ["O", 0.264, 0.1756, 0.034], ["O", 0.9065, 0.2348, 0.3699], ["Hf", 0.3109, 0.1815, 0.2113], ["Ga", 0.003, 0.8783, 0.1289], ["Hf", 0.5308, 0.8024, 0.1037], ["O", 0.6436, 0.2635, 0.5695], ["Hf", 0.3991, 0.5701, 0.5358], ["O", 0.1402, 0.2754, 0.2181], ["O", 0.0391, 0.5884, 0.8779], ["O", 0.8123, 0.4742, 0.485], ["O", 0.8928, 0.4419, 0.2455], ["Ga", 0.2927, 0.6778, 0.8224], ["Ga", 0.399, 0.511, 0.0007], ["O", 0.0472, 0.8472, 0.2857], ["Ga", 0.6943, 0.9368, 0.3024], ["O", 0.5829, 0.1061, 0.7193], ["O", 0.7874, 0.1849, 0.7742], ["O", 0.1634, 0.7596, 0.764], ["O", 0.8676, 0.9149, 0.0543], ["O", 0.7345, 0.9366, 0.7564], ["O", 0.7687, 0.0601, 0.5318], ["O", 0.6335, 0.913, 0.1666], ["O", 0.6414, 0.364, 0.3425], ["O", 0.8307, 0.7348, 0.5903], ["Ga", 0.7498, 0.7808, 0.7322], ["Ga", 0.6571, 0.403, 0.5008], ["Ga", 0.944, 0.4988, 0.3767], ["Ga", 0.8756, 0.0846, 0.4041], ["O", 0.3938, 0.5798, 0.7259], ["O", 0.1966, 0.4322, 0.7417], ["Ga", 0.6231, 0.2464, 0.0594], ["Ga", 0.318, 0.2726, 0.4904], ["O", 0.341, 0.4405, 0.1441], ["Ga", 0.1773, 0.4061, 0.1465], ["O", 0.1765, 0.9714, 0.8795], ["Ga", 0.0809, 0.6828, 0.2501], ["O", 0.5427, 0.3942, 0.7471], ["O", 0.765, 0.2364, 0.1433], ["O", 0.3662, 0.4005, 0.5702], ["Ga", 0.3297, 0.9206, 0.9211], ["Hf", 0.9423, 0.8188, 0.4517], ["O", 0.8249, 0.7213, 0.8578], ["Ga", 0.8275, 0.0827, 0.0987], ["O", 0.2709, 0.616, 0.9666], ["O", 0.9853, 0.6522, 0.3881], ["Hf", 0.6097, 0.0298, 0.8777], ["O", 0.5938, 0.4124, 0.1018], ["O", 0.2687, 0.9131, 0.4098], ["O", 0.3863, 0.8096, 0.8137], ["O", 0.5592, 0.2254, 0.9115], ["Ga", 0.1648, 0.0223, 0.4778], ["O", 0.9988, 0.9947, 0.4606], ["O", 0.7917, 0.8471, 0.3852], ["O", 0.0437, 0.7287, 0.0941], ["Ga", 0.112, 0.3677, 0.8616], ["O", 0.1946, 0.0259, 0.6358], ["Ga", 0.4748, 0.8058, 0.6706], ["Ga", 0.095, 0.68, 0.6462], ["O", 0.7994, 0.4967, 0.9927], ["O", 0.4041, 0.1472, 0.5195], ["O", 0.8208, 0.0404, 0.2606], ["Hf", 0.5653, 0.0908, 0.5465], ["O", 0.4481, 0.8034, 0.2823], ["O", 0.7496, 0.5291, 0.7319], ["O", 0.3558, 0.382, 0.9127], ["O", 0.3511, 0.2246, 0.7574], ["Ga", 0.5762, 0.5536, 0.7503]]}, "run_times": ["r²SCAN and HSE06 on the channel in our DFT code, 2 runs (3 to 12 atoms): 24 to 45 s each on 16 vCPUs (AMD EPYC, Intel Xeon).", "melt, quench and vibrations of the glass with PET-MAD, 6 runs (117 atoms): 2,492 to 3,789 s each on 4 vCPUs (AMD EPYC).", "r²SCAN relaxation of the glass in our DFT code, 6 runs (117 atoms): 137 to 521 s each on 16 vCPUs (AMD EPYC, Intel Xeon).", "levels of the glass in our DFT code, once with HSE06 and twice with dielectric-dependent PBE0, 6 runs (117 atoms): 489 to 868 s each on 16 vCPUs (AMD EPYC).", "melt and quench of the film with PET-MAD, 16 runs (155 atoms): 986 to 3,348 s each on 4 vCPUs (AMD EPYC, Intel Xeon).", "relaxation of the sheet on the film with PET-MAD and D3, 16 runs (191 atoms): 462 to 905 s each on 4 vCPUs (AMD EPYC, Intel Xeon).", "r²SCAN+rVV10 relaxation of the stack in our DFT code, 16 runs (191 atoms): 114 to 314 s each on 16 vCPUs (AMD EPYC, Intel Xeon)."]}